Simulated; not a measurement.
{"formula": "Ti2Ga3Al4", "space_group": "C2/m", "property": "optical response and colour of a metal", "method": {"name": "r²SCAN", "program": "dft", "known_error": "In our tests on 21 metals, its reflectance near 633 nm missed the measured one by 4 percentage points in the median, but by 19 to 28 in copper, TiN and AuAl₂, and in an earlier test by 38 in VN."}, "notes": ["The spectrum is that of independent particles, without local fields or spin–orbit coupling. The free electrons' damping isn't calculated, but taken as 0.1 eV. The transitions between bands are smeared by 0.1 eV, and their lifetimes, which would smooth peaks and dips, are left out.", "A reflectance is a flat surface's at normal incidence, and the colour is that of its mirror reflection in daylight. They and ε are means over polarisations. The film is free-standing and has that mean ε, and the sunlight is AM1.5G. The sphere is far smaller than the wavelength, and a value for a range is a mean over photon energy. The dip is the lowest clear local minimum from 390 to 750 nm, and its place is only rough.", "The lowest plasmon is taken as the first energy at which ε₁ rises through zero with an ε₂ under 2, or under 5 if that zero is sharp. The strongest peak of energy loss can lie far higher. Over 8 eV ε₁ often grazes zero, so the plasmon can be many eV wide, and another zero could have counted. Its energy hasn't been tested against measurement."], "values": {"unscreened_plasma_energy_of_free_electrons_eV": 3.38, "least_unscreened_plasma_energy_over_polarisations_eV": 3.13, "polarisation_of_plasmon_and_onset": "in the direction in which the crystal conducts best", "lowest_plasmon_eV": 16.17, "interband_onset_eV": null, "reflectance_percent": {"450 nm": 58, "550 nm": 59, "633 nm": 60, "650 nm": 59}, "permittivity_at_633_nm": {"ε1": 11, "ε2": 37}, "dip_in_reflectance": {"wavelength_nm": 400, "reflectance_percent": 55}, "interband_ε2": {"0.5 eV": 49, "0.75 eV": 36, "1 eV": 33, "1.25 eV": 27, "1.5 eV": 30, "2 eV": 37, "3 eV": 23, "5 eV": 14}, "colour_CIELAB": {"L*": 81, "a*": 1, "b*": 2, "C*": 2}, "sunlight_absorbed_by_an_opaque_piece_percent": 42, "daylight_through_a_10_nm_film_percent": 13, "width_of_hyperbolic_range_eV": 0.0, "absorption_of_a_small_sphere_in_water_um2_per_um3": {"400 to 700 nm": 8.8, "700 to 1350 nm": 3.4}, "mean_interband_ε2_from_800_to_2500_nm": 34}, "structure": {"cell": {"a": 9.402, "b": 3.753, "c": 8.656, "beta": 111.81}, "sites": [["Ti", "4i", 0.347, 0, 0.7825], ["Ga", "2a", 0, 0, 0], ["Ga", "4i", 0.3224, 0, 0.4449], ["Al", "4i", 0.0131, 0, 0.672], ["Al", "4i", 0.3262, 0, 0.1092]], "relaxed_in": "r²SCAN", "starting_structure": "a calculated one from the Alexandria database"}, "ground_state": {"method": "r²SCAN", "program": "dft", "energy_above_hull_meV_per_atom": 84, "magnetic_order": "none"}, "notes_on_the_results": {"notes": ["The free electrons' plasma energy is 3.38 eV (3.8 nearly perpendicular to the bc plane, 3.2 along b and 3.1 at 10° from c). The plasmon is given for light polarised in the direction in which the crystal conducts best. That polarisation's ε₁ first rises through zero at 0.74 eV, but with an ε₂ of 36 that is too damped to count as a plasmon. The lowest zero that is sharp, or has little loss, is the plasmon at 16.17 eV.", "Up to 8 eV, the mean ε₂ of the transitions between bands has a local peak of 37 at 2.0 eV. For light polarised in the direction in which the crystal conducts best, the ε₂ of the transitions between bands is already over 1 at 0.3 eV, the lowest energy that is looked at, so no onset is given. A clear window, in which it stays under 1 just above the plasmon, is looked for only where the plasmon lies under 5 eV.", "At 633 nm, depending on the polarisation, the reflectance runs from 57 to 64%, a contrast of 7 points.", "The absorption of a small sphere of it in water has no strong, clear peak between 0.5 and 5 eV, but rises to 29 μm² per μm³ by 5 eV. The sphere's plasmon needs ε₁ near −3.5 and a small ε₂.", "From 2.10 eV to 3.37 eV, ε₁ is negative for one polarisation and positive for another, and that is the widest of several such stretches. But to count as hyperbolic it has to be larger in size than ε₂ in both, and no such range is 0.05 eV wide. Within that stretch it comes nearest at 2.84 eV, where ε is −3.8 + 25i at 18° from a and 4.0 + 26i at 40° from c."]}, "run_times": {"this_property": ["r²SCAN single point with independent-particle optics (9 atoms, 480 k-points, 240-point k-mesh for the optics, 93 bands, k·p interpolation between the k-points): 24 s on 16 vCPUs (AMD EPYC)."]}}